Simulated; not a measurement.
{"material": "amorphous Si₇₁Al₂₄Mg₅ oxide", "family": "silicate glasses and oxynitrides", "design": {"base": "Si", "second": "Al", "second_percent": 24, "third": "Mg", "third_percent": 5, "fourth": null, "fourth_percent": 0, "nitrogen": 0}, "nominal_atomic_percent": {"Al": 8.48, "Mg": 1.77, "O": 64.66, "Si": 25.09}, "method": "One cell of this glass, which learned potentials quenched from the melt and DFT then relaxed. One cell's values scatter about the glass's. Springs kept the hot anions from pairing. So fast a quench leaves more disorder than a real glass has, and the composition may really crystallise or unmix. VASP then calculated the cells in r²SCAN+rVV10 at one k-point, without spin. A cell counts as relaxed if no force is over 0.15 eV/Å. A learned potential proposes how the ions follow a strain or a field, and directions in which it slides are pinned. That can leave one cell's modulus a fifth too high. The moduli are Voigt's averages, an upper bound. Neighbours are counted within 1.32 times the cation's usual distance to its three nearest anions, and their means are over the cations. The mean bond length averages each kind of bond's median. The formation energy is from the elements' crystals and molecules, whose runs had their own cutoff and k-meshes, with no correction. The electrons' responses are plain r²SCAN's. The spectrum is of independent electrons on a finer mesh, with the empty bands raised by HSE06's shift. Tauc's line is fitted where α is 30,000 to 200,000 per cm, and no gap is given where it ends well below the cells' lowest transitions. The index is at 633 nm, from ε∞ in a finite field, with that spectrum's dispersion.", "check_against_measurements": {"summary": "Against measurements on dense films and bulk glasses of oxides and oxynitrides, this method's mean error, and its root-mean-square error in a change, were: density 1% low and 5% (45 cases); Young's modulus 18% low and 21% (29 cases); index 1% high and 3% (34 cases); dielectric constant κ 3% low and 37% (76 cases); Tauc gap 13% low and 23% (31 cases, and 1 with no value). Over amorphous materials of all sorts, they were 1% high and 2% for 50 bond lengths, and 1% high and 13% for 53 coordination numbers. No formation energy or thermal conductivity was compared.", "properties": {"density": {"bar": "met", "least_change_taken_as_resolved": "12%"}, "Young's modulus": {"bar": "missed, with an error in a change of 21% (23% among films), against a bar of 11% and 64% for predicting no change", "least_change_taken_as_resolved": "26%"}, "refractive index": {"bar": "missed, with an error in a change of 4.1% among films, against a bar of 3.5% and 19% for predicting no change", "least_change_taken_as_resolved": "7%"}, "dielectric constant κ": {"bar": "missed, with an error in a change of 37% (45% among films), against a bar of 15% and 90% for predicting no change", "least_change_taken_as_resolved": "57%"}, "Tauc gap": {"bar": "missed, with an error in a change of 23%, against a bar of 9% and 39% for predicting no change", "least_change_taken_as_resolved": "26%"}, "mean bond length": {"bar": "missed, with an error in a change of 2.7% among films, against a bar of 2% and 22% for predicting no change", "least_change_taken_as_resolved": "4%"}, "mean coordination number": {"bar": "missed, with an error in a change of 13% (15% among films), against a bar of 10% and 69% for predicting no change", "least_change_taken_as_resolved": "17%"}}}, "atoms_in_the_cell": {"Al": 8, "Mg": 2, "O": 64, "Si": 25}, "density_g_per_cm3": 2.45, "youngs_modulus_gpa": 80.196, "mean_coordination": 4.114, "mean_bond_length_angstrom": 1.697, "formation_energy_ev_per_atom": -2.985, "bulk_modulus_gpa": 48.217, "shear_modulus_gpa": 32.792, "failures": [], "structure_from_the_learned_potential": {"cubic_cell_side_angstrom": 11.08, "positions_angstrom": {"Al": [[6.701, 1.891, 7.376], [2.968, 3.876, 8.333], [9.031, 8.146, 8.727], [9.775, 7.874, 0.344], [10.892, 2.589, 4.742], [0.724, 7.8, 4.369], [10.779, 9.999, 2.467], [4.227, 1.032, 8.635]], "Mg": [[4.373, 2.106, 0.784], [1.321, 4.598, 3.697]], "O": [[4.319, 7.798, 4.9], [4.553, 4.732, 8.842], [8.484, 9.342, 7.636], [1.463, 6.453, 3.237], [10.287, 6.992, 4.661], [3.289, 1.487, 10.204], [0.045, 6.934, 0.962], [8.087, 0.977, 7.725], [8.429, 8.758, 10.371], [5.957, 5.087, 4.648], [8.796, 6.438, 8.532], [8.28, 7.613, 1.783], [0.302, 8.807, 7.547], [0.918, 1.638, 8.874], [4.307, 1.543, 4.544], [5.328, 0.82, 6.876], [1.954, 6.967, 5.872], [6.779, 3.422, 6.583], [4.389, 5.972, 2.677], [2.935, 1.957, 2.303], [7.106, 9.935, 2.018], [6.864, 5.327, 2.189], [0.782, 2.247, 6.143], [6.33, 6.613, 8.93], [8.402, 5.355, 5.709], [1.054, 2.035, 0.498], [10.697, 4.37, 4.751], [7.203, 4.234, 9.317], [10.586, 7.96, 9.734], [2.112, 3.758, 9.825], [10.792, 5.808, 6.872], [9.534, 1.566, 4.565], [1.536, 6.744, 8.52], [5.146, 10.196, 4.749], [3.305, 8.811, 7.186], [5.021, 3.394, 2.796], [6.83, 8.3, 3.926], [3.081, 2.161, 7.657], [4.313, 10.406, 8.984], [10.298, 10.984, 6.719], [2.142, 4.671, 7.089], [2.021, 9.122, 9.532], [5.665, 7.192, 0.797], [10.109, 9.684, 0.777], [0.87, 8.677, 2.673], [9.346, 9.492, 3.354], [7.747, 3.367, 4.106], [0.795, 9.4, 5.095], [2.791, 7.357, 1.121], [0.619, 2.801, 3.112], [4.344, 6.437, 7.041], [4.536, 8.675, 2.578], [4.108, 7.642, 9.358], [0.657, 0.324, 2.458], [9.773, 10.791, 9.333], [5.625, 2.247, 8.859], [2.906, 3.817, 4.301], [8.006, 6.108, 10.964], [8.049, 0.31, 0.112], [5.618, 0.799, 1.146], [6.939, 1.007, 4.92], [1.763, 11.038, 6.998], [7.927, 1.308, 2.475], [5.237, 3.669, 0.061]], "Si": [[0.878, 8.175, 8.912], [5.553, 4.912, 3.085], [7.641, 5.789, 9.383], [1.273, 1.734, 2.085], [4.8, 6.41, 8.578], [1.799, 2.208, 10.147], [9.098, 10.836, 7.802], [8.065, 1.781, 4.001], [3.5, 7.542, 6.224], [1.316, 7.312, 1.858], [0.536, 10.059, 6.516], [7.224, 4.302, 5.324], [5.259, 8.783, 4.024], [7.115, 6.542, 1.177], [4.308, 7.3, 1.747], [7.953, 8.889, 2.882], [3.742, 2.711, 3.594], [9.971, 5.645, 5.46], [1.522, 1.531, 7.345], [1.275, 5.982, 7.111], [5.712, 3.679, 9.672], [9.065, 10.283, 10.683], [7.078, 0.382, 1.442], [3.498, 9.07, 8.803], [5.397, 0.612, 5.256]]}}, "structure_relaxed_by_dft": {"cubic_cell_side_angstrom": 11.05, "positions_angstrom": {"Al": [[6.674, 1.898, 7.36], [2.972, 3.867, 8.301], [8.997, 8.133, 8.688], [9.725, 7.823, 0.337], [10.854, 2.588, 4.728], [0.735, 7.782, 4.345], [10.753, 9.967, 2.447], [4.225, 1.025, 8.624]], "Mg": [[4.354, 2.105, 0.794], [1.317, 4.596, 3.704]], "O": [[4.31, 7.763, 4.888], [4.548, 4.706, 8.835], [8.44, 9.326, 7.594], [1.471, 6.438, 3.224], [10.261, 6.988, 4.639], [3.278, 1.496, 10.183], [0.035, 6.896, 0.95], [8.073, 1.0, 7.696], [8.389, 8.733, 10.33], [5.925, 5.094, 4.633], [8.777, 6.425, 8.479], [8.266, 7.6, 1.784], [0.305, 8.777, 7.517], [0.908, 1.632, 8.847], [4.277, 1.534, 4.55], [5.305, 0.813, 6.877], [1.945, 6.945, 5.86], [6.738, 3.435, 6.579], [4.374, 5.945, 2.641], [2.926, 1.96, 2.3], [7.088, 9.912, 2.031], [6.858, 5.307, 2.178], [0.782, 2.238, 6.118], [6.321, 6.585, 8.93], [8.364, 5.367, 5.698], [1.041, 2.047, 0.5], [10.652, 4.364, 4.739], [7.204, 4.213, 9.316], [10.544, 7.937, 9.704], [2.1, 3.763, 9.787], [10.754, 5.793, 6.857], [9.503, 1.558, 4.54], [1.535, 6.718, 8.502], [5.13, 10.164, 4.733], [3.305, 8.778, 7.179], [5.019, 3.368, 2.794], [6.817, 8.261, 3.924], [3.08, 2.154, 7.642], [4.316, 10.374, 8.986], [10.276, 10.954, 6.686], [2.136, 4.647, 7.059], [2.009, 9.101, 9.515], [5.664, 7.169, 0.773], [10.075, 9.648, 0.769], [0.875, 8.652, 2.643], [9.334, 9.474, 3.361], [7.716, 3.37, 4.105], [0.822, 9.379, 5.066], [2.786, 7.334, 1.089], [0.615, 2.802, 3.109], [4.338, 6.405, 7.038], [4.524, 8.645, 2.564], [4.094, 7.61, 9.358], [0.665, 0.318, 2.45], [9.748, 10.755, 9.294], [5.615, 2.238, 8.85], [2.908, 3.825, 4.301], [8.029, 6.114, 10.933], [8.027, 0.312, 0.108], [5.579, 0.774, 1.114], [6.91, 1.018, 4.922], [1.773, 11.003, 6.98], [7.869, 1.321, 2.464], [5.232, 3.666, 0.09]], "Si": [[0.87, 8.148, 8.892], [5.539, 4.895, 3.068], [7.648, 5.768, 9.356], [1.268, 1.734, 2.081], [4.792, 6.384, 8.576], [1.787, 2.214, 10.118], [9.069, 10.814, 7.764], [8.029, 1.784, 3.99], [3.493, 7.508, 6.212], [1.314, 7.281, 1.832], [0.545, 10.029, 6.489], [7.186, 4.313, 5.317], [5.245, 8.747, 4.013], [7.113, 6.527, 1.172], [4.3, 7.278, 1.717], [7.94, 8.866, 2.891], [3.732, 2.707, 3.597], [9.933, 5.646, 5.445], [1.523, 1.527, 7.321], [1.268, 5.957, 7.093], [5.71, 3.666, 9.668], [9.035, 10.249, 10.646], [7.043, 0.377, 1.427], [3.492, 9.042, 8.798], [5.373, 0.604, 5.254]]}}, "run_times": ["melt and quench on the learned potential PET-MAD-S 1.6 (with VASP's single points, to correct its pressure), 6 runs (99 to 102 atoms): 3,225 to 3,565 s each on 4 vCPUs (Intel Xeon).", "r²SCAN+rVV10 relaxation in VASP, 6 runs (99 to 102 atoms): 324 to 429 s each on 16 vCPUs (AMD EPYC).", "r²SCAN response to a field in VASP, 4 runs (99 to 102 atoms): 1,233 to 1,913 s each on 16 vCPUs (AMD EPYC).", "r²SCAN response to a field in VASP (again, by damped steps, as the Born charges had missed their sum rule), 3 runs (99 to 102 atoms): 1,184 to 1,600 s each on 16 vCPUs (AMD EPYC, Intel Xeon).", "r²SCAN+rVV10 force constants in VASP, 4 runs (99 to 102 atoms): 482 to 623 s each on 16 vCPUs (AMD EPYC).", "r²SCAN+rVV10 elastic constants in VASP, 6 runs (99 to 102 atoms): 667 to 1,170 s each on 16 vCPUs (AMD EPYC).", "HSE06 levels in VASP, 4 runs (99 to 102 atoms): 137 to 887 s each on 16 vCPUs (AMD EPYC).", "r²SCAN optical spectrum in VASP, 4 runs (99 to 102 atoms): 535 to 1,360 s each on 16 vCPUs (AMD EPYC)."]}